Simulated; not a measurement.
{"formula": "BaAu2SnS4", "space_group": "C222_1", "property": "orbital make-up of the electronic states", "method": {"name": "r²SCAN+rVV10, with Löwdin's projections of the states", "program": "our DFT code", "known_error": "In our tests on 61 crystals, our DFT code and VASP agreed within 0.05 eV on a centre and 1 point on a share nine times in ten, but another choice of orbitals often changes a share by 10 to 60% of itself, and typically moves a centre by 0.1 eV, or by 0.3 for an early metal's d and 0.7 for a metal's p."}, "notes": ["Our DFT code projects the states on free atoms' orbitals, made orthogonal by Löwdin's method, and our own script averages over energy, so counts and shares are approximate.", "A shell's centre is the mean energy of the middle 80% of its filled states, over all its element's atoms, and its marks are the means around their 10% and 90% points. Its count includes its share of the bonds, so a formally empty shell has one too.", "Energies are from the valence-band top, and states are counted down to −12 eV, or −17 for Ba 5p, Sn 5s, Sn 5p and S 3p. A shell may have gaps between its marks, so its centre is a mean and needn't be a level. Weight in a distant band can pull a mark far out, and the centre too.", "The shares of the highest filled and the lowest empty state are means over any states that are degenerate with them. Those within 0.3 eV can differ, since a flatter band nearby can outweigh that state.", "The rest of the states lies in shells that aren't named, such as most elements' outer s, or in no orbital, as between the atoms. Most metals' empty p shells aren't projected on, so their neighbours' counts and shares take in part of that weight.", "The empty d shell of Ba is projected on for the shares, and not for the counts.", "The d shell of Ba is wide enough to take in part of the neighbours' states, so its weight in the filled states can be too high.", "These states are calculated without spin–orbit coupling, which would split Au 5d, Ba 5p and Sn 5p."], "caution": "The crystal's structure or ground state is in some doubt; see the notes after the results.", "structure": {"cell": {"a": 6.709, "b": 10.987, "c": 10.957}, "sites": [["Ba", "4b", 0, 0.2201, 0.25], ["Au", "8c", 0.003, 0.0932, 0.5971], ["Sn", "4a", 0.4988, 0, 0], ["S", "8c", 0.2152, 0.3222, 0.0055], ["S", "8c", 0.2137, 0.4884, 0.3201]], "relaxed_in": "r²SCAN+rVV10", "starting_structure": "a calculated one from the Open Quantum Materials Database"}, "values": {"filled_shells": {"Ba 5p": {"electrons_per_atom": 6.0, "centre_eV": -12.99, "lower_mark_eV": -13.8, "upper_mark_eV": -12.5}, "Au 5d": {"electrons_per_atom": 9.6, "centre_eV": -3.55, "lower_mark_eV": -5.3, "upper_mark_eV": -1.7}, "Sn 5s": {"electrons_per_atom": 1.2, "centre_eV": -8.86, "lower_mark_eV": -14.4, "upper_mark_eV": -4.5}, "Sn 5p": {"electrons_per_atom": 2.0, "centre_eV": null, "lower_mark_eV": null, "upper_mark_eV": -2.3}, "S 3p": {"electrons_per_atom": 4.8, "centre_eV": -3.28, "lower_mark_eV": -6.2, "upper_mark_eV": -1.4}}, "shares_within_0.3_eV_of_the_valence_band_top_percent": {"Au 5d": 36, "S 3p": 34, "Sn 5p": 1, "Ba 5d": 1, "Sn 5s": 1, "the rest": 27}, "shares_within_0.3_eV_of_the_conduction_band_bottom_percent": {"S 3p": 29, "Sn 5s": 18, "Ba 5d": 16, "Au 5d": 6, "the rest": 32}, "shares_of_the_highest_filled_state_percent": {"Au 5d": 36, "S 3p": 35, "Sn 5p": 1, "the rest": 28}, "shares_of_the_lowest_empty_state_percent": {"S 3p": 22, "Ba 5d": 21, "Sn 5s": 15, "Au 5d": 6, "the rest": 36}}, "ground_state": {"method": "r²SCAN+rVV10", "program": "our DFT code", "energy_above_hull_meV_per_atom": 0, "magnetic_order": "none"}, "notes_on_the_results": {"notes": ["Part of Sn 5p lies far down, among the s bands, which pull its lower mark down to −13.7 eV, and can pull its centre too, which comes out at −6.54 eV, so neither is given as a value.", "The highest energy at which Ba 5p holds most of the states is −12.34 eV, and the next band begins 4.20 eV above that.", "The remaining notes are on the crystal's structure and ground state.", "At its size, the gap in r²SCAN+rVV10 is typically 20 to 40% too narrow, by our tests, and can be under half the real one."]}, "run_times": {"this_property": ["Our DFT code, r²SCAN+rVV10 single point with density of states, 2 runs (16 atoms, 75 k-points, 500-point k-mesh for the density of states): 61 to 64 s each on 16 vCPUs (AMD EPYC).", "Of these, the runs added for the analysis of the shells used 17 vCPU-minutes.", "Of these, the runs added for the analysis of the band edges used 16 vCPU-minutes."]}}